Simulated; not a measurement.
{"formula": "CdGaSbS", "space_group": "R3m", "property": "surface energy and band edges", "of": {"face": "(0 1 -1 8)", "terminations": ["half a plane of CdS, with GaSb at 1.93 Å beneath it as cut", "half a plane of CdS, with GaSb at 0.18 Å beneath it as cut"]}, "method": {"name": "r²SCAN+rVV10 on a slab, with HSE06 for the band edges that are marked so", "program": "dft", "known_error": "In our tests on ten faces, ionisation energies were on average 0.4 eV off in HSE06 and 0.8 in r²SCAN, and up to 1.1 and 1.7 too low (MgO), and seven faces' affinities 0.3 and 0.4 eV off on average, and up to 0.9 and 1.2; the surface energy is untested."}, "notes": ["The band edges are the crystal's own, and leave out the face's states in the gap, which either side may hold.", "The cut leaves half of one plane on each side, and a face that ends in a whole plane can have very different values.", "The cut breaks 3.0 Cd–Sb (2.78 Å), 2.0 Cd–S (2.60 Å), 2.0 Ga–Sb (2.60 Å) and 1.0 Ga–S (2.33 Å) bonds per nm², for the two new faces together.", "The slab's two sides differ, so its energy and stress are their means, and any pair of numbers is in the order of the terminations.", "The slab is bare and stoichiometric. A learned potential (PET-OMat) chose its cut and starting positions, from which r²SCAN+rVV10 relaxed it, with its middle held. A reconstruction may have been missed.", "The remaining notes are on the crystal's structure and ground state.", "Without spin–orbit coupling, a narrow gap in r²SCAN+rVV10 of a compound of Sb, Te, Hg or Tl can be too wide as well as too narrow.", "With spin–orbit coupling a gap in r²SCAN+rVV10 is usually too narrow, so it needn't be nearer the real one than the gap without."], "caution": "Some of these results are doubtful; see the notes after them.", "values": {"mean_surface_energy_J_per_m2": 0.67, "ionisation_energy_eV": [4.86, 4.97], "electron_affinity_eV": [4.34, 4.45], "ionisation_energy_hse06_eV": [5.04, 5.14], "electron_affinity_hse06_eV": [4.13, 4.23], "filled_surface_states_above_valence_top_eV": 0.39, "mean_tensile_surface_stress_averaged_over_directions_N_per_m": 0.4, "outer_atoms_move_out_from_slab_middle_A": [{"Cd": -0.63, "S": 0.07}, {"Cd": -0.47, "S": 0.08}]}, "structure": {"cell": {"a": 4.239, "c": 20.65}, "sites": [["Cd", "3a", 0, 0, 0], ["Ga", "3a", 0, 0, 0.489], ["Sb", "3a", 0, 0, 0.8655], ["S", "3a", 0, 0, 0.3762]], "relaxed_in": "r²SCAN+rVV10", "starting_structure": "a calculated one, made by putting other elements into a structure from the Materials Project or the Crystallography Open Database and relaxing it with the learned potential PET-OMat", "slab": {"atoms": 80, "thickness_A": 21.1, "surface_cell": {"a": 4.24, "b": 23.93, "gamma": 90.0}}}, "ground_state": {"method": "r²SCAN+rVV10", "program": "dft", "energy_above_hull_meV_per_atom": 14, "magnetic_order": "none"}, "notes_on_the_results": {"notes": ["The surface stress isn't converged with thickness: a thinner slab gives 0.2 N/m.", "The values leave out spin–orbit coupling, which takes the crystal's gap from 0.52 to 0.32 eV, and can move both band edges.", "Another cut of this face gives 0.6 J/m², as the mean of its two sides."]}, "run_times": {"this_property": ["The learned potential PET-OMat, first guess at the structure, which DFT may not use (4 atoms): 9 s on 4 vCPUs (AMD EPYC).", "The learned potential PET-OMat, screening and relaxations of candidate slabs, 4 runs (at most 128 atoms): from 42 s (1 face) to 2.6 min (12 faces) on 16 vCPUs (AMD EPYC), summing to 5.0 min.", "r²SCAN+rVV10 relaxation in a fixed cell, 8 runs (cell with vacuum): from 36 s (16 atoms, 36 k-points, 6 steps) to 2.7 min (80 atoms, 6 k-points, 6 steps) on 16 vCPUs (AMD EPYC), summing to 9.7 min.", "r²SCAN+rVV10 relaxation in a fixed cell (28 atoms, 12 k-points, cell with vacuum, 5 steps): 2.1 min on 4 vCPUs (Intel Xeon 6975P-C).", "r²SCAN+rVV10 single point, 20 runs: from 17 s (8 atoms, 224 k-points) to 4.9 min (80 atoms, 39 k-points, cell with vacuum) on 16 vCPUs (AMD EPYC), summing to 29 min.", "r²SCAN+rVV10 single point, 7 runs: from 7 s (4 atoms, 256 k-points) to 2.3 min (28 atoms, 21 k-points, cell with vacuum) on 4 vCPUs, summing to 5.7 min.", "r²SCAN+rVV10 single point with band energies, 4 runs (cell with vacuum): from 63 s (40 atoms, 16 k-points, bands at 20 k-points) to 5.8 min (80 atoms, 14 k-points, bands at 15 k-points) on 16 vCPUs (AMD EPYC), summing to 11 min.", "r²SCAN+rVV10 single point with band energies (4 atoms, 196 k-points, bands at 1 k-point): 7 s on 4 vCPUs (AMD EPYC).", "HSE06 single point with band energies (4 atoms, 196 k-points, bands at 1 k-point): 20 s on 16 vCPUs (AMD EPYC).", "HSE06 single point, 3 runs (cell with vacuum): from 9.8 min (16 atoms, 15 k-points) to 13 min (28 atoms, 8 k-points) on 16 vCPUs (AMD EPYC), summing to 34 min.", "HSE06 single point (56 atoms, 4 k-points, cell with vacuum): 51 min on 32 vCPUs (AMD EPYC).", "Together these used 52 vCPU-hours.", "These runs were for 5 cuts of its faces together."]}}